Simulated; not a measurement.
{"material": "amorphous Ga₀.₆Zr₀.₄O₁.₇ on Si", "family": "amorphous insulators on silicon, germanium and other cubic channels", "design": {"channel": "Si", "host": "Ga", "guest": "Zr", "share": 0.4, "nitrogen": 0}, "what": "one periodic stack of amorphous Ga₀.₆Zr₀.₄O₁.₇ and Si(001), with two interfaces", "formula": "Ga28Zr19O96Si88", "method": "A stack is periodic, with two abrupt interfaces on Si(001), and has no native oxide, interlayer, hydrogen or fixed charge. The insulator has just enough extra anions to take the electrons of the faces' cut bonds. The insulator was melted and quenched between the faces by the learned potential PET-MAD, with every mass set to 25 u, under restraints that keep the channel whole, its back bonds free of anions, the anions apart and the film unpolarised. Then r²SCAN relaxed it for up to about eight steps at one k-point, with the channel's inner planes held, and lined up the two sides by the potentials at their atoms. The insulator's edges are medians over 6 cells of the glass alone, which PET-MAD quenched and r²SCAN relaxed. They are from PBE0 with 1/ε∞ of exact exchange, in one snapshot of PET-MAD's zero-point and 300 K vibrations. The channel's edges are HSE06's at r²SCAN's lattice, with the valence edge raised as spin–orbit coupling raises r²SCAN's. The code is our DFT code, but for the channel's lattice and spin–orbit shift and the glass's ε∞, which are VASP's.", "check_against_measurements": {"summary": "This method failed its check, against internal photoemission from one group on 12 channels and photoemission from seven groups on silicon. Between channels, a change in the insulator's conduction edge over the channel's valence edge was 0.68 eV off (root mean square), where 0.5 was allowed and predicting no change gives 0.70. A change of insulator was 0.69 eV off for electrons, against 0.64, and 0.87 for holes, against 0.92. Without silica, both were about twice as far off as predicting no change. Against internal photoemission, the conduction edges of insulators other than silica lay 0.5 eV too low on silicon, on average, and 0.5 eV too high on germanium. Barriers for holes were 0.7 eV too high on average, and Al₂O₃'s and HfO₂'s on silicon 0.9 to 2.3 eV too high. Nine of the alloy channels weren't compared, SiGe among them. The channel's gap, which the barrier for electrons subtracts, is unchecked, as are the density, the permittivity and the bonds.", "properties": {}}, "caveats": ["The potential feels no long-range field, and it sets where the ions near the interface end up, and so the interface's dipole. Melting eight pairs again in r²SCAN moved their mean barriers by up to 0.7 eV, and the standard errors leave that out.", "A stack has a gap if r²SCAN gives it over 0.3 eV at its one k-point. The others are averaged in, and the mean is unsound if they are the majority.", "By our own rule, a cell is partly crystallised if its cations' strongest Bragg peak is over half a perfect crystal's. Glassy ones have 0.15 to 0.4 of it, and some lie between.", "The hybrid's gaps of these glasses can miss those of real films by about 2 eV either way. Silica's is 9.9 eV against a measured 8.9 (Afanas'ev and Stesmans, 2000)."], "this_stack": {"electron_barrier_ev": -0.499, "hole_barrier_ev": 4.67, "r2scan_gap_at_one_k_point_ev": 0.073}, "mean_of_all_stacks": {"electron_barrier_ev": -0.024, "hole_barrier_ev": 4.195, "percent_with_a_gap": 70.0}, "partly_crystallised": false, "strongest_bragg_peak_of_the_cations": 0.2, "mean_atom_of_the_channel_faces": {"bonds_to_insulator_anions": 2.0, "bonds_to_insulator_cations": 0.0, "bonds_along_the_face": 0.0, "share_with_under_four_bonds": 0.0}, "largest_force_left_ev_angstrom": 0.259, "quench_ps": 14.4, "structure_from_learned_potential": {"lattice_angstrom": [[10.88, 0.0, 0.0], [0.0, 10.88, 0.0], [0.0, 0.0, 32.031]], "sites_fractional": [["Si", 0.9694, 0.9931, 0.4303], ["Si", 0.2705, 0.2636, 0.4232], ["Si", 0.0078, 0.5129, 0.4301], ["Si", 0.2149, 0.7212, 0.4259], ["Si", 0.5094, 0.0157, 0.4266], ["Si", 0.7105, 0.2289, 0.4267], ["Si", 0.4678, 0.4771, 0.4215], ["Si", 0.7716, 0.779, 0.4233], ["Si", 0.1167, 0.3719, 0.3853], ["Si", 0.3741, 0.1215, 0.381], ["Si", 0.115, 0.8785, 0.3867], ["Si", 0.3627, 0.624, 0.3818], ["Si", 0.6169, 0.3731, 0.3816], ["Si", 0.8641, 0.1276, 0.3847], ["Si", 0.6207, 0.8775, 0.3828], ["Si", 0.8746, 0.625, 0.3843], ["Si", 0.9951, 0.2476, 0.3416], ["Si", 0.245, 0.9952, 0.3413], ["Si", 0.999, 0.7505, 0.3409], ["Si", 0.2424, 0.4947, 0.3399], ["Si", 0.4975, 0.2473, 0.3385], ["Si", 0.7476, 0.0001, 0.3399], ["Si", 0.4966, 0.7481, 0.341], ["Si", 0.7485, 0.4997, 0.3412], ["Si", 0.125, 0.125, 0.2972], ["Si", 0.375, 0.375, 0.2972], ["Si", 0.125, 0.625, 0.2972], ["Si", 0.375, 0.875, 0.2972], ["Si", 0.625, 0.125, 0.2972], ["Si", 0.875, 0.375, 0.2972], ["Si", 0.625, 0.625, 0.2972], ["Si", 0.875, 0.875, 0.2972], ["Si", 0.0, 0.0, 0.2547], ["Si", 0.25, 0.25, 0.2547], ["Si", 0.0, 0.5, 0.2547], ["Si", 0.25, 0.75, 0.2547], ["Si", 0.5, 0.0, 0.2547], ["Si", 0.75, 0.25, 0.2547], ["Si", 0.5, 0.5, 0.2547], ["Si", 0.75, 0.75, 0.2547], ["Si", 0.125, 0.375, 0.2123], ["Si", 0.375, 0.125, 0.2123], ["Si", 0.125, 0.875, 0.2123], ["Si", 0.375, 0.625, 0.2123], ["Si", 0.625, 0.375, 0.2123], ["Si", 0.875, 0.125, 0.2123], ["Si", 0.625, 0.875, 0.2123], ["Si", 0.875, 0.625, 0.2123], ["Si", 0.0, 0.25, 0.1698], ["Si", 0.25, 0.0, 0.1698], ["Si", 0.0, 0.75, 0.1698], ["Si", 0.25, 0.5, 0.1698], ["Si", 0.5, 0.25, 0.1698], ["Si", 0.75, 0.0, 0.1698], ["Si", 0.5, 0.75, 0.1698], ["Si", 0.75, 0.5, 0.1698], ["Si", 0.125, 0.125, 0.1274], ["Si", 0.375, 0.375, 0.1274], ["Si", 0.125, 0.625, 0.1274], ["Si", 0.375, 0.875, 0.1274], ["Si", 0.625, 0.125, 0.1274], ["Si", 0.875, 0.375, 0.1274], ["Si", 0.625, 0.625, 0.1274], ["Si", 0.875, 0.875, 0.1274], ["Si", 0.0061, 0.9939, 0.0844], ["Si", 0.255, 0.2466, 0.0831], ["Si", 0.0027, 0.4983, 0.0854], ["Si", 0.2559, 0.7447, 0.0839], ["Si", 0.5064, 0.9961, 0.0832], ["Si", 0.7504, 0.2493, 0.0859], ["Si", 0.5007, 0.4984, 0.0834], ["Si", 0.7536, 0.7482, 0.0829], ["Si", 0.1279, 0.3749, 0.0426], ["Si", 0.3859, 0.1244, 0.0396], ["Si", 0.1366, 0.8729, 0.041], ["Si", 0.3786, 0.6192, 0.0385], ["Si", 0.6304, 0.3757, 0.0419], ["Si", 0.8755, 0.1195, 0.0458], ["Si", 0.6334, 0.8711, 0.038], ["Si", 0.8851, 0.6249, 0.0413], ["Si", 0.9826, 0.259, 0.005], ["Si", 0.2889, 0.9716, 0.9983], ["Si", 0.0299, 0.7315, 0.9981], ["Si", 0.228, 0.5145, 0.9965], ["Si", 0.5346, 0.2316, 0.9973], ["Si", 0.7428, 0.0232, 0.9973], ["Si", 0.4924, 0.7582, 0.9951], ["Si", 0.7825, 0.4745, 0.0009], ["Ga", 0.9227, 0.9141, 0.9238], ["O", 0.449, 0.9591, 0.469], ["O", 0.8334, 0.0925, 0.7415], ["O", 0.5381, 0.2058, 0.7741], ["O", 0.1185, 0.6056, 0.705], ["Zr", 0.1528, 0.9706, 0.8427], ["O", 0.5482, 0.3463, 0.7101], ["O", 0.8705, 0.8816, 0.441], ["O", 0.0188, 0.434, 0.9221], ["O", 0.6751, 0.7741, 0.5496], ["O", 0.7759, 0.3311, 0.6895], ["Ga", 0.8981, 0.4591, 0.7906], ["Ga", 0.1339, 0.1317, 0.5027], ["O", 0.435, 0.4701, 0.7887], ["O", 0.2782, 0.347, 0.7174], ["O", 0.44, 0.7256, 0.6196], ["O", 0.0153, 0.2277, 0.7062], ["O", 0.8751, 0.3576, 0.9928], ["Ga", 0.5833, 0.6843, 0.8982], ["O", 0.068, 0.7486, 0.624], ["Zr", 0.4392, 0.1517, 0.8291], ["O", 0.0822, 0.3931, 0.7708], ["O", 0.0776, 0.0938, 0.7964], ["O", 0.2134, 0.3014, 0.6281], ["O", 0.9075, 0.5004, 0.7333], ["O", 0.519, 0.5342, 0.4648], ["O", 0.3106, 0.2332, 0.7904], ["Ga", 0.8059, 0.2665, 0.839], ["O", 0.007, 0.0637, 0.4732], ["O", 0.4523, 0.7081, 0.535], ["Ga", 0.73, 0.7348, 0.6597], ["Zr", 0.0989, 0.8956, 0.5753], ["O", 0.2458, 0.0235, 0.9541], ["O", 0.176, 0.0085, 0.6192], ["Zr", 0.6082, 0.6335, 0.5048], ["O", 0.2766, 0.913, 0.7887], ["O", 0.8578, 0.7459, 0.7009], ["O", 0.8023, 0.995, 0.9518], ["O", 0.3365, 0.0163, 0.856], ["O", 0.6348, 0.1234, 0.9868], ["O", 0.9141, 0.3993, 0.8436], ["Ga", 0.3541, 0.7125, 0.6699], ["O", 0.9746, 0.7542, 0.5492], ["O", 0.6549, 0.8651, 0.6319], ["O", 0.3802, 0.4494, 0.5569], ["Zr", 0.6875, 0.226, 0.7374], ["Ga", 0.7894, 0.6226, 0.7338], ["O", 0.5969, 0.8659, 0.7138], ["Ga", 0.5166, 0.0876, 0.5879], ["O", 0.0471, 0.9073, 0.7379], ["O", 0.0048, 0.6143, 0.8003], ["O", 0.2305, 0.7737, 0.559], ["Ga", 0.3992, 0.6215, 0.7647], ["O", 0.147, 0.5146, 0.575], ["Ga", 0.0216, 0.6255, 0.5837], ["O", 0.8205, 0.0988, 0.8313], ["O", 0.6968, 0.1075, 0.6804], ["Ga", 0.5454, 0.8129, 0.5856], ["O", 0.9029, 0.9726, 0.5698], ["O", 0.233, 0.4911, 0.8648], ["Zr", 0.204, 0.4558, 0.6717], ["O", 0.1307, 0.6257, 0.9849], ["Ga", 0.177, 0.3882, 0.9112], ["O", 0.9272, 0.1968, 0.6204], ["Zr", 0.1377, 0.6423, 0.8483], ["O", 0.2725, 0.7732, 0.4688], ["O", 0.9173, 0.4879, 0.5797], ["Ga", 0.8263, 0.8161, 0.5684], ["O", 0.9515, 0.4611, 0.4735], ["O", 0.6717, 0.5998, 0.6924], ["O", 0.4673, 0.9454, 0.5619], ["O", 0.7232, 0.5037, 0.5304], ["O", 0.2421, 0.634, 0.7899], ["Ga", 0.5789, 0.2783, 0.9027], ["O", 0.5043, 0.291, 0.9519], ["Zr", 0.2832, 0.121, 0.6463], ["Ga", 0.2208, 0.9361, 0.7363], ["O", 0.5848, 0.1258, 0.8741], ["O", 0.4907, 0.7492, 0.7868], ["O", 0.5589, 0.8451, 0.8756], ["Zr", 0.3469, 0.8738, 0.513], ["Zr", 0.1549, 0.2291, 0.7551], ["O", 0.2386, 0.1969, 0.4665], ["Ga", 0.1385, 0.1232, 0.9289], ["O", 0.7801, 0.3212, 0.7823], ["O", 0.2415, 0.8282, 0.6908], ["Zr", 0.8881, 0.1058, 0.6757], ["O", 0.6718, 0.1291, 0.5828], ["Ga", 0.8344, 0.3838, 0.5048], ["O", 0.6376, 0.4544, 0.6179], ["Ga", 0.3999, 0.4785, 0.8473], ["Zr", 0.8509, 0.7211, 0.8366], ["Zr", 0.9232, 0.9863, 0.7825], ["O", 0.3688, 0.3721, 0.435], ["O", 0.2716, 0.4474, 0.9542], ["O", 0.7463, 0.2907, 0.4702], ["O", 0.2832, 0.5799, 0.6381], ["Zr", 0.6851, 0.9786, 0.8564], ["O", 0.0059, 0.8597, 0.8238], ["O", 0.6125, 0.1196, 0.4389], ["Ga", 0.4235, 0.3345, 0.7525], ["O", 0.9772, 0.7901, 0.9556], ["Ga", 0.832, 0.1313, 0.5729], ["O", 0.3937, 0.6005, 0.7096], ["O", 0.9478, 0.9459, 0.6619], ["O", 0.3887, 0.8644, 0.9857], ["O", 0.8078, 0.6816, 0.611], ["Ga", 0.6038, 0.8674, 0.7692], ["O", 0.5474, 0.699, 0.9528], ["O", 0.4633, 0.3255, 0.8609], ["O", 0.7704, 0.6096, 0.7895], ["O", 0.2304, 0.7975, 0.8618], ["O", 0.8184, 0.8673, 0.8795], ["O", 0.239, 0.0924, 0.7111], ["Ga", 0.755, 0.5263, 0.588], ["O", 0.3804, 0.1829, 0.5896], ["O", 0.7303, 0.6279, 0.8754], ["O", 0.9731, 0.6429, 0.8778], ["Zr", 0.8621, 0.4873, 0.9032], ["O", 0.7583, 0.8721, 0.7978], ["O", 0.0296, 0.1869, 0.9647], ["O", 0.7333, 0.3304, 0.8874], ["O", 0.1952, 0.9889, 0.5285], ["Ga", 0.1154, 0.5599, 0.7595], ["Ga", 0.595, 0.9776, 0.6716], ["O", 0.0256, 0.4326, 0.6515], ["O", 0.1983, 0.2329, 0.8921], ["O", 0.1473, 0.2517, 0.5473], ["Ga", 0.6409, 0.4379, 0.6731], ["Zr", 0.3207, 0.6118, 0.5757], ["O", 0.1145, 0.6163, 0.44], ["Zr", 0.0277, 0.3389, 0.5901], ["O", 0.8955, 0.27, 0.5447], ["O", 0.051, 0.0012, 0.8965], ["Ga", 0.2968, 0.3129, 0.5685], ["O", 0.5393, 0.9799, 0.809], ["O", 0.4584, 0.0439, 0.6465], ["O", 0.4505, 0.6338, 0.8637], ["Zr", 0.0391, 0.7927, 0.684], ["Ga", 0.9358, 0.3779, 0.6957], ["O", 0.7061, 0.7195, 0.4641], ["Zr", 0.4065, 0.8346, 0.8377], ["O", 0.7562, 0.5204, 0.9536]]}, "structure_after_r2scan": {"lattice_angstrom": [[10.88, 0.0, 0.0], [0.0, 10.88, 0.0], [0.0, 0.0, 32.031]], "sites_fractional": [["Si", 0.9727, 0.9959, 0.4288], ["Si", 0.2742, 0.2701, 0.4244], ["Si", 0.0111, 0.5179, 0.4295], ["Si", 0.2169, 0.7247, 0.4254], ["Si", 0.5116, 0.0188, 0.4268], ["Si", 0.7126, 0.2307, 0.4263], ["Si", 0.4713, 0.482, 0.4208], ["Si", 0.7757, 0.7829, 0.4235], ["Si", 0.1188, 0.3741, 0.3861], ["Si", 0.374, 0.1245, 0.3823], ["Si", 0.1178, 0.8809, 0.3864], ["Si", 0.3646, 0.6278, 0.3818], ["Si", 0.6194, 0.3756, 0.3818], ["Si", 0.8654, 0.1302, 0.3845], ["Si", 0.6218, 0.8787, 0.3837], ["Si", 0.8756, 0.6276, 0.3845], ["Si", 0.9973, 0.2495, 0.3416], ["Si", 0.2473, 0.9977, 0.3412], ["Si", 0.0005, 0.7518, 0.3408], ["Si", 0.2442, 0.4963, 0.3402], ["Si", 0.4987, 0.2483, 0.339], ["Si", 0.7482, 0.0011, 0.3401], ["Si", 0.4986, 0.75, 0.3408], ["Si", 0.7503, 0.5012, 0.3411], ["Si", 0.125, 0.125, 0.2972], ["Si", 0.375, 0.375, 0.2972], ["Si", 0.125, 0.625, 0.2972], ["Si", 0.375, 0.875, 0.2972], ["Si", 0.625, 0.125, 0.2972], ["Si", 0.875, 0.375, 0.2972], ["Si", 0.625, 0.625, 0.2972], ["Si", 0.875, 0.875, 0.2972], ["Si", 0.0, 0.0, 0.2547], ["Si", 0.25, 0.25, 0.2547], ["Si", 0.0, 0.5, 0.2547], ["Si", 0.25, 0.75, 0.2547], ["Si", 0.5, 0.0, 0.2547], ["Si", 0.75, 0.25, 0.2547], ["Si", 0.5, 0.5, 0.2547], ["Si", 0.75, 0.75, 0.2547], ["Si", 0.125, 0.375, 0.2123], ["Si", 0.375, 0.125, 0.2123], ["Si", 0.125, 0.875, 0.2123], ["Si", 0.375, 0.625, 0.2123], ["Si", 0.625, 0.375, 0.2123], ["Si", 0.875, 0.125, 0.2123], ["Si", 0.625, 0.875, 0.2123], ["Si", 0.875, 0.625, 0.2123], ["Si", 0.0, 0.25, 0.1698], ["Si", 0.25, 0.0, 0.1698], ["Si", 0.0, 0.75, 0.1698], ["Si", 0.25, 0.5, 0.1698], ["Si", 0.5, 0.25, 0.1698], ["Si", 0.75, 0.0, 0.1698], ["Si", 0.5, 0.75, 0.1698], ["Si", 0.75, 0.5, 0.1698], ["Si", 0.125, 0.125, 0.1274], ["Si", 0.375, 0.375, 0.1274], ["Si", 0.125, 0.625, 0.1274], ["Si", 0.375, 0.875, 0.1274], ["Si", 0.625, 0.125, 0.1274], ["Si", 0.875, 0.375, 0.1274], ["Si", 0.625, 0.625, 0.1274], ["Si", 0.875, 0.875, 0.1274], ["Si", 0.0052, 0.9948, 0.0845], ["Si", 0.254, 0.2469, 0.0834], ["Si", 0.0026, 0.4985, 0.0857], ["Si", 0.2552, 0.7448, 0.0842], ["Si", 0.5058, 0.9967, 0.0833], ["Si", 0.7504, 0.249, 0.0858], ["Si", 0.5005, 0.4987, 0.0837], ["Si", 0.753, 0.7487, 0.0833], ["Si", 0.1267, 0.3746, 0.0426], ["Si", 0.3829, 0.124, 0.0397], ["Si", 0.1352, 0.8732, 0.0414], ["Si", 0.3771, 0.6185, 0.0389], ["Si", 0.6295, 0.3761, 0.0419], ["Si", 0.8754, 0.1199, 0.045], ["Si", 0.6325, 0.8714, 0.038], ["Si", 0.8841, 0.6254, 0.0418], ["Si", 0.9816, 0.2608, 0.0049], ["Si", 0.2879, 0.969, 0.9992], ["Si", 0.0292, 0.7313, 0.9995], ["Si", 0.2256, 0.5155, 0.9976], ["Si", 0.5316, 0.2317, 0.9989], ["Si", 0.7389, 0.0249, 0.998], ["Si", 0.4902, 0.7578, 0.9968], ["Si", 0.783, 0.4747, 0.0022], ["Ga", 0.9182, 0.915, 0.9262], ["O", 0.4516, 0.9636, 0.4702], ["O", 0.8265, 0.0948, 0.7434], ["O", 0.5232, 0.1978, 0.7732], ["O", 0.0944, 0.6227, 0.7041], ["Zr", 0.1447, 0.9662, 0.8441], ["O", 0.5588, 0.3527, 0.7131], ["O", 0.8744, 0.8855, 0.4412], ["O", 0.02, 0.4326, 0.9184], ["O", 0.6715, 0.785, 0.5497], ["O", 0.787, 0.3222, 0.6936], ["Ga", 0.8465, 0.471, 0.7954], ["Ga", 0.1353, 0.138, 0.5019], ["O", 0.4239, 0.4661, 0.7881], ["O", 0.3013, 0.3083, 0.708], ["O", 0.4358, 0.7172, 0.6206], ["O", 0.0129, 0.2084, 0.7075], ["O", 0.8761, 0.3603, 0.9904], ["Ga", 0.5783, 0.6802, 0.8999], ["O", 0.0639, 0.7581, 0.6229], ["Zr", 0.4288, 0.1505, 0.8307], ["O", 0.1086, 0.4013, 0.7436], ["O", 0.0738, 0.0906, 0.7963], ["O", 0.2107, 0.311, 0.6273], ["O", 0.8948, 0.4978, 0.7394], ["O", 0.5258, 0.5418, 0.4639], ["O", 0.3006, 0.237, 0.792], ["Ga", 0.8004, 0.2628, 0.842], ["O", 0.0124, 0.0681, 0.4717], ["O", 0.452, 0.7113, 0.5364], ["Ga", 0.7258, 0.7348, 0.6586], ["Zr", 0.0998, 0.906, 0.5754], ["O", 0.2423, 0.0172, 0.9545], ["O", 0.1728, 0.0212, 0.6209], ["Zr", 0.6115, 0.6396, 0.5047], ["O", 0.269, 0.9064, 0.7907], ["O", 0.8494, 0.7494, 0.7006], ["O", 0.7945, 0.9978, 0.9512], ["O", 0.3282, 0.013, 0.857], ["O", 0.6325, 0.1259, 0.9862], ["O", 0.9058, 0.3997, 0.8426], ["Ga", 0.3418, 0.7041, 0.6692], ["O", 0.9733, 0.7622, 0.5484], ["O", 0.6412, 0.8634, 0.6342], ["O", 0.3805, 0.4507, 0.5589], ["Zr", 0.68, 0.2211, 0.7396], ["Ga", 0.7831, 0.6277, 0.7333], ["O", 0.5792, 0.8665, 0.7166], ["Ga", 0.5139, 0.0893, 0.5898], ["O", 0.0416, 0.9036, 0.7385], ["O", 0.9908, 0.6085, 0.8034], ["O", 0.2287, 0.7808, 0.5603], ["Ga", 0.3796, 0.6174, 0.766], ["O", 0.1468, 0.5239, 0.571], ["Ga", 0.0248, 0.6344, 0.5817], ["O", 0.8155, 0.0969, 0.8329], ["O", 0.6839, 0.1061, 0.6835], ["Ga", 0.5385, 0.8115, 0.5859], ["O", 0.9035, 0.98, 0.5688], ["O", 0.2311, 0.4841, 0.8646], ["Zr", 0.2031, 0.4542, 0.6784], ["O", 0.1286, 0.6259, 0.9844], ["Ga", 0.179, 0.3825, 0.9126], ["O", 0.9234, 0.2001, 0.6205], ["Zr", 0.1302, 0.6323, 0.8503], ["O", 0.2738, 0.7784, 0.4689], ["O", 0.9228, 0.4954, 0.5849], ["Ga", 0.8252, 0.8243, 0.5663], ["O", 0.9553, 0.4673, 0.4737], ["O", 0.6707, 0.5965, 0.6911], ["O", 0.4616, 0.9478, 0.5645], ["O", 0.7288, 0.5105, 0.5306], ["O", 0.2221, 0.6288, 0.7901], ["Ga", 0.5743, 0.2754, 0.905], ["O", 0.4966, 0.2904, 0.9532], ["Zr", 0.2817, 0.1338, 0.6485], ["Ga", 0.2167, 0.9218, 0.738], ["O", 0.5773, 0.1249, 0.8749], ["O", 0.4739, 0.7458, 0.7869], ["O", 0.5547, 0.8406, 0.8763], ["Zr", 0.3468, 0.8784, 0.5127], ["Zr", 0.1626, 0.2123, 0.7513], ["O", 0.2459, 0.2099, 0.4697], ["Ga", 0.1388, 0.1202, 0.9301], ["O", 0.7528, 0.3227, 0.7876], ["O", 0.2384, 0.8254, 0.6904], ["Zr", 0.8752, 0.1105, 0.6751], ["O", 0.6731, 0.1203, 0.5868], ["Ga", 0.8372, 0.3885, 0.5032], ["O", 0.6515, 0.444, 0.6187], ["Ga", 0.3969, 0.474, 0.8474], ["Zr", 0.8446, 0.7251, 0.839], ["Zr", 0.9188, 0.987, 0.7825], ["O", 0.373, 0.3783, 0.4361], ["O", 0.2693, 0.4484, 0.9548], ["O", 0.7499, 0.2901, 0.4706], ["O", 0.2648, 0.5766, 0.6383], ["Zr", 0.6782, 0.9773, 0.8585], ["O", 0.9966, 0.8598, 0.824], ["O", 0.6147, 0.1223, 0.4396], ["Ga", 0.4228, 0.3304, 0.7509], ["O", 0.9735, 0.7907, 0.957], ["Ga", 0.8304, 0.138, 0.5725], ["O", 0.3593, 0.5861, 0.7109], ["O", 0.9311, 0.9494, 0.6623], ["O", 0.3883, 0.8637, 0.9853], ["O", 0.8012, 0.6874, 0.6097], ["Ga", 0.5921, 0.8656, 0.7716], ["O", 0.544, 0.696, 0.9541], ["O", 0.4625, 0.3236, 0.8613], ["O", 0.7521, 0.6191, 0.7895], ["O", 0.2222, 0.7901, 0.862], ["O", 0.8137, 0.8671, 0.881], ["O", 0.2377, 0.0784, 0.714], ["Ga", 0.7583, 0.5282, 0.5878], ["O", 0.3809, 0.1895, 0.5918], ["O", 0.7247, 0.6251, 0.8754], ["O", 0.9658, 0.6451, 0.8795], ["Zr", 0.8591, 0.4866, 0.9053], ["O", 0.7487, 0.8735, 0.7998], ["O", 0.0298, 0.1941, 0.9631], ["O", 0.7295, 0.3284, 0.89], ["O", 0.1962, 0.9963, 0.529], ["Ga", 0.0876, 0.5702, 0.7579], ["Ga", 0.5829, 0.9756, 0.6739], ["O", 0.0284, 0.4225, 0.6571], ["O", 0.2029, 0.2279, 0.8927], ["O", 0.1431, 0.2548, 0.5488], ["Ga", 0.656, 0.43, 0.6738], ["Zr", 0.3166, 0.612, 0.5756], ["O", 0.1178, 0.6201, 0.4408], ["Zr", 0.0266, 0.342, 0.5931], ["O", 0.8912, 0.2807, 0.5465], ["O", 0.0461, 0.0005, 0.8972], ["Ga", 0.2939, 0.3152, 0.569], ["O", 0.5293, 0.9773, 0.8117], ["O", 0.4517, 0.0491, 0.6481], ["O", 0.4467, 0.6293, 0.8642], ["Zr", 0.0322, 0.7968, 0.6828], ["Ga", 0.9499, 0.3713, 0.7046], ["O", 0.7144, 0.7249, 0.4659], ["Zr", 0.3986, 0.8299, 0.8397], ["O", 0.7557, 0.525, 0.9547]]}, "definitions": "The barrier for holes is the channel's valence edge less the insulator's, and that for electrons is the insulator's conduction edge less the channel's. By our own rule, the glass's valence edge passes over one filled level for every 20 anions, which in oxides usually puts it 0.2 to 0.7 eV under the highest, and with nitrogen can put it further. Its conduction edge passes over up to as many empty levels that are spread over fewer than ten atoms.", "run_times": ["r²SCAN and HSE06 on the channel's crystal in our DFT code (8 atoms): 26 s on 16 vCPUs (Intel Xeon).", "melt, quench and vibrations of the glass with PET-MAD, 6 runs (108 atoms): 845 to 2,530 s each on 4 vCPUs (AMD EPYC, Intel Xeon).", "r²SCAN relaxation of the glass in our DFT code, 6 runs (108 atoms): 100 to 278 s each on 16 vCPUs (AMD EPYC, Intel Xeon).", "levels of the glass in our DFT code, once with HSE06 and twice with dielectric-dependent PBE0, 6 runs (108 atoms): 224 to 487 s each on 16 vCPUs (AMD EPYC, Intel Xeon).", "melt and quench of the insulator on the channel with PET-MAD, 10 runs (231 atoms): 720 to 1,363 s each on 16 vCPUs (AMD EPYC, Intel Xeon).", "r²SCAN relaxation of the stack in our DFT code, 10 runs (231 atoms): 115 to 566 s each on 16 vCPUs (AMD EPYC, Intel Xeon)."]}